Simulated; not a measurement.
{"formula": "Ba4SrF10", "space_group": "I4/m", "property": "infrared spectrum", "method": {"name": "r²SCAN, from the harmonic vibrations at Γ and the Born charges", "program": "dft", "known_error": "In our tests of r²SCAN on 200 measured infrared and Raman lines of 41 crystals, half of the frequencies were within 1.6% and nine in ten within 7%, soft ones worst, but no intensity was compared with a measurement."}, "notes": ["By symmetry, the optical modes are 5Ag + 6Bg + 5Eg, seen in Raman spectra alone; 5Au + 6Eu, seen in infrared spectra alone; and 4Bu, seen in neither.", "Only a few kinds of bond are examined in naming a mode's motion, so it may also stretch others.", "The lines are at their harmonic, transverse frequencies. Stability away from Γ wasn't calculated. Intensities are areas, averaged over directions and for a mole of the formula as it's written. A relative one has the largest as 100, and is null where symmetry forbids the line. Brackets give the direction of the field that is absorbed. Only the main shares of the kinetic energy are given.", "The remaining notes are on the crystal's structure and ground state.", "The gap of a halide in r²SCAN is typically 25 to 35% too narrow, by our tests."], "values": {"infrared_active_lines": 11, "strongest_line_cm-1": 190, "its_intensity_km_per_mol": 2099, "total_intensity_km_per_mol": 3260, "highest_polar_longitudinal_frequency_cm-1": 349, "lines": [{"frequency_cm-1": 90, "symmetry": "Ag", "relative_intensity": null, "raman_active": true, "kinetic_energy": "Ba 95%"}, {"frequency_cm-1": 91, "symmetry": "Bg", "relative_intensity": null, "raman_active": true, "kinetic_energy": "Ba 95%"}, {"frequency_cm-1": 99, "symmetry": "Eu (⊥ c)", "relative_intensity": 0, "raman_active": false, "kinetic_energy": "Ba 72%, Sr 23%"}, {"frequency_cm-1": 111, "symmetry": "Eg", "relative_intensity": null, "raman_active": true, "kinetic_energy": "Ba 89%"}, {"frequency_cm-1": 111, "symmetry": "Bu", "relative_intensity": null, "raman_active": false, "kinetic_energy": "Ba 92%"}, {"frequency_cm-1": 132, "symmetry": "Au (∥ c)", "relative_intensity": 0, "raman_active": false, "kinetic_energy": "Sr 69%, Ba 16%, F 15%"}, {"frequency_cm-1": 138, "symmetry": "Bg", "relative_intensity": null, "raman_active": true, "kinetic_energy": "Ba 98%"}, {"frequency_cm-1": 139, "symmetry": "Ag", "relative_intensity": null, "raman_active": true, "kinetic_energy": "Ba 97%"}, {"frequency_cm-1": 151, "symmetry": "Eu (⊥ c)", "relative_intensity": 0, "raman_active": false, "kinetic_energy": "Sr 53%, Ba 43%"}, {"frequency_cm-1": 157, "symmetry": "Bu", "relative_intensity": null, "raman_active": false, "kinetic_energy": "F 98%", "motion": "stretches Sr–F"}, {"frequency_cm-1": 168, "symmetry": "Eg", "relative_intensity": null, "raman_active": true, "kinetic_energy": "F 96%", "motion": "stretches Ba–F"}, {"frequency_cm-1": 171, "symmetry": "Au (∥ c)", "relative_intensity": 0, "raman_active": false, "kinetic_energy": "F 91%", "motion": "stretches Ba–F"}, {"frequency_cm-1": 178, "symmetry": "Bu", "relative_intensity": null, "raman_active": false, "kinetic_energy": "F 96%", "motion": "stretches Ba–F"}, {"frequency_cm-1": 179, "symmetry": "Eg", "relative_intensity": null, "raman_active": true, "kinetic_energy": "F 96%", "motion": "stretches Ba–F"}, {"frequency_cm-1": 183, "symmetry": "Au (∥ c)", "relative_intensity": 1, "raman_active": false, "kinetic_energy": "F 95%", "motion": "stretches Ba–F"}, {"frequency_cm-1": 190, "symmetry": "Eu (⊥ c)", "relative_intensity": 100, "raman_active": false, "kinetic_energy": "F 75%", "motion": "stretches Ba–F"}, {"frequency_cm-1": 191, "symmetry": "Au (∥ c)", "relative_intensity": 49, "raman_active": false, "kinetic_energy": "F 76%", "motion": "stretches Ba–F"}, {"frequency_cm-1": 196, "symmetry": "Bg", "relative_intensity": null, "raman_active": true, "kinetic_energy": "F 97%"}, {"frequency_cm-1": 200, "symmetry": "Ag", "relative_intensity": null, "raman_active": true, "kinetic_energy": "F 95%", "motion": "stretches Ba–F"}, {"frequency_cm-1": 214, "symmetry": "Eu (⊥ c)", "relative_intensity": 2, "raman_active": false, "kinetic_energy": "F 96%", "motion": "stretches Ba–F"}, {"frequency_cm-1": 216, "symmetry": "Eg", "relative_intensity": null, "raman_active": true, "kinetic_energy": "F 98%", "motion": "stretches Ba–F"}, {"frequency_cm-1": 233, "symmetry": "Au (∥ c)", "relative_intensity": 0, "raman_active": false, "kinetic_energy": "F 100%"}, {"frequency_cm-1": 234, "symmetry": "Bu", "relative_intensity": null, "raman_active": false, "kinetic_energy": "F 98%", "motion": "stretches Ba–F"}, {"frequency_cm-1": 252, "symmetry": "Eg", "relative_intensity": null, "raman_active": true, "kinetic_energy": "F 100%", "motion": "stretches Ba–F"}, {"frequency_cm-1": 252, "symmetry": "Bg", "relative_intensity": null, "raman_active": true, "kinetic_energy": "F 100%", "motion": "stretches Ba–F"}, {"frequency_cm-1": 255, "symmetry": "Bg", "relative_intensity": null, "raman_active": true, "kinetic_energy": "F 98%", "motion": "stretches Ba–F"}, {"frequency_cm-1": 257, "symmetry": "Eu (⊥ c)", "relative_intensity": 1, "raman_active": false, "kinetic_energy": "F 99%"}, {"frequency_cm-1": 259, "symmetry": "Ag", "relative_intensity": null, "raman_active": true, "kinetic_energy": "F 99%", "motion": "stretches Ba–F"}, {"frequency_cm-1": 310, "symmetry": "Ag", "relative_intensity": null, "raman_active": true, "kinetic_energy": "F 98%", "motion": "stretches Sr–F"}, {"frequency_cm-1": 312, "symmetry": "Bg", "relative_intensity": null, "raman_active": true, "kinetic_energy": "F 99%", "motion": "stretches Ba–F"}, {"frequency_cm-1": 313, "symmetry": "Eu (⊥ c)", "relative_intensity": 0, "raman_active": false, "kinetic_energy": "F 98%", "motion": "stretches Ba–F"}]}, "structure": {"cell": {"a": 9.664, "c": 6.119}, "sites": [["Ba", "8h", 0.2024, 0.3991, 0], ["Sr", "2a", 0, 0, 0], ["F", "4d", 0, 0.5, 0.25], ["F", "16i", 0.0967, 0.1931, 0.2406]], "relaxed_in": "r²SCAN", "starting_structure": "a calculated one from the Alexandria database"}, "ground_state": {"method": "r²SCAN", "program": "dft", "energy_above_hull_meV_per_atom": 8, "magnetic_order": "none"}, "notes_on_the_results": {"notes": ["The Born charges, as means over directions and each element's atoms, are 2.58 for Ba, 2.43 for Sr and −1.27 for F."]}, "run_times": {"this_property": ["r²SCAN DFPT Γ-point phonons, permittivity and Born charges with their ground state (15 atoms, 32 k-points, further k-points of its own for the field's response): 25 s on 16 vCPUs (AMD EPYC)."]}}